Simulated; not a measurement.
{"formula": "CsNaAgCl3", "space_group": "P2_1/m", "property": "refractive index and optical absorption", "method": {"name": "r²SCAN+rVV10 by independent particles, moved to HSE06's gap, without excitons, local fields, phonons or spin–orbit coupling", "program": "dft", "known_error": "In our tests on 54 crystals with direct gaps over 1.2 eV, it missed the refractive index measured below the gap by 3% on average, while Abbe numbers were about a quarter too high, and absorption near the edge was often only half the measured."}, "notes": ["The onsets rest on HSE06's gap, which is too narrow in such halides, and leave out excitons, which lower a real edge and so take back part of that error. In our tests on five, that gap lay from 1.5 eV under the measured edge of absorption to 0.3 above it.", "The remaining notes are on the crystal's structure and ground state.", "r²SCAN+rVV10 puts Cu's and Ag's filled d levels too high, so such a compound's gap is typically 1 to 2 eV too narrow, and can close."], "structure": {"cell": {"a": 8.59, "b": 4.306, "c": 9.824, "beta": 111.11}, "sites": [["Cs", "2e", 0.2375, 0.25, 0.2512], ["Na", "2e", 0.6689, 0.25, 0.1252], ["Ag", "2e", 0.1096, 0.25, 0.6092], ["Cl", "2e", 0.1031, 0.25, 0.8658], ["Cl", "2e", 0.5109, 0.25, 0.8339], ["Cl", "2e", 0.7701, 0.25, 0.4628]], "relaxed_in": "r²SCAN+rVV10", "starting_structure": "a calculated one from the Alexandria database"}, "values": {"refractive_index_at_long_wavelengths": 1.69, "electronic_permittivity": 2.87, "refractive_index_at_589_nm": 1.72, "refractive_index_at_589_nm_by_polarisation": {"at 49° from c": 1.71, "at 28° from a": 1.73, "along b": 1.73}, "birefringence_at_long_wavelengths": 0.015, "birefringence_at_589_nm": 0.016, "abbe_number": 38, "onset_of_direct_absorption_at_1_per_μm_eV": 4.24, "onset_above_band_gap_eV": 0.08, "onset_of_direct_absorption_at_10_per_μm_eV": 6.36, "direct_absorption_at_589_nm_per_μm": 0, "efficiency_of_an_ideal_solar_cell_0.5_μm_thick_by_direct_absorption_percent": 0.0}, "ground_state": {"method": "r²SCAN+rVV10", "program": "dft", "energy_above_hull_meV_per_atom": 49, "magnetic_order": "none"}, "notes_on_the_results": {"notes": ["Every transition is moved up by 1.03 eV, which makes the least direct gap 4.16 eV, as in HSE06. That is also its band gap.", "The transition across r²SCAN+rVV10's least direct gap, at Γ, is weak: its Kane energy 2|p|²/m is 0.63 eV, as a mean over polarisations. The first transition at that point whose mean Kane energy is 1 eV or more lies 2.48 eV higher.", "Some polarisation reaches 1 per μm at 4.17 eV, and at 4.51 eV all of them do, a spread of 0.34 eV. The first polarisation lies along b and the last at 28° from c, 90° apart.", "Up to 11 eV, the mean ε₂, smoothed by 0.1 eV, has peaks of 0.47 at 4.7 eV and 3.8 at 9.9 eV."]}, "run_times": {"this_property": ["HSE06 single point with band energies (12 atoms, 18 k-points, bands at 6 k-points): 16 s on 16 vCPUs (Intel Xeon).", "r²SCAN+rVV10 single point with independent-particle optics (12 atoms, 48 k-points, 119 bands, k·p interpolation between the k-points): 57 s on 4 vCPUs (Intel Xeon).", "r²SCAN+rVV10 single point with independent-particle optics (12 atoms, 48 k-points, 1 k-point for the optics, 26 empty bands): 31 s on 4 vCPUs (Intel Xeon).", "Together these used 10 vCPU-minutes."]}}